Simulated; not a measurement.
{"material": "amorphous SiO₂/largely crystalline HfO₂ with an oxide layer of 75% Ba and 25% Yb", "family": "dipole layers between amorphous silica and largely crystalline hafnia", "design": {"dopant": "Yb", "codopant": "Ba", "share": 75}, "added_cations_1e14_per_cm2": {"Ba": 5.44, "Yb": 1.81}, "method": "Learned potentials made this structure. NEP89 quenched the two films, and PET-MAD relaxed them, and then, with every mass set to 25 u, melted the middle of the stack at 5000 K, held it at 3200 K for 4.5 ps, cooled it to 1400 K in 9 ps and then to 100 K, and relaxed it. r²SCAN in VASP at 420 eV (PAW, Γ point, dipole correction) then relaxed it for up to 12 steps, towards 0.12 eV/Å. Atoms tagged 0 stayed where the potentials put them, and those tagged 2 moved as one body. A threshold shift is the vacuum step of a blank, which is the same stack with a layer of HfO₂, less this stack's. The learned potential is poor for open 4f shells, so it melted Lu in place of Yb, and only the DFT relaxation tells the two apart. There Yb is trivalent, with its 4f electrons held in the core, so their levels are left out of the gap. Our DFT code has no PAW file of Eu, Gd or Yb with 4f in the core, so VASP calculated these cells. The undoped ones are our DFT code's.", "check_against_measurements": "This method missed its check: for six elements, differences between mean shifts were 0.32 V off, where 0.25 was allowed and predicting no change gives 0.44. That supports a large change's direction, and not its size. The other quantities are unchecked. No measured shift was compared for Ba. No measured shift was compared for Yb.", "limits": "There is no silicon channel, gate metal or fixed charge, and the layer was put at the interface by hand. The potentials have no explicit long-range electrostatics. PET-MAD's energies favour large dipoles more than r²SCAN's do, so it probably exaggerates differences between layers. The slab's free faces can set its gap. The melt's height is fixed by an assumed volume for each oxide, which the added thickness mostly repeats.", "note": "This is one small glass. Its step scatters from glass to glass by 0.6 to 1.2 V, depending on the layer, so only the mean of many is a prediction. A state's shares are of its weight inside VASP's PAW spheres, and another division would give other shares.", "zero_of_the_shifts": "The blank only adds HfO₂ to HfO₂, which should shift nothing, yet its vacuum step lies 0.26 ± 0.05 V from that of the stack with no layer, for an unknown cause. So the zero of these shifts is unsure by about that much, and those from the blank were mostly more negative than the measured ones.", "threshold_shift_of_all_cells_V": {"mean": -1.179, "standard_error": 0.086, "cells": 127, "mean_from_the_stack_with_no_layer": -0.911}, "r2SCAN": {"vacuum_step_hafnia_less_silica_eV": 0.315, "slab_gap_eV": 3.613, "highest_filled_state_shares": {"Si": 0.0, "O": 0.86, "Hf": 0.02, "Ba": 0.04, "Yb": 0.08}, "lowest_empty_state_shares": {"Si": 0.4, "O": 0.57, "Hf": 0.0, "Ba": 0.02, "Yb": 0.01}, "threshold_shift_V": -2.147, "largest_force_left_eV_per_angstrom": 0.115, "dopants": {"Ba": {"effective_coordination_number": 5.3, "oxygen_bond_angstrom": 2.675, "share_of_its_oxygens_on_Si": 0.56, "share_of_its_oxygens_on_Hf": 0.4}, "Yb": {"effective_coordination_number": 5.37, "oxygen_bond_angstrom": 2.233, "share_of_its_oxygens_on_Si": 0.36, "share_of_its_oxygens_on_Hf": 0.55}}, "Si_O_Si_bridges": 44, "oxygens_on_one_Si": 8, "O_O_bonds": 0}, "structure_from_the_learned_potentials": {"cell_angstrom": [10.5, 10.5, 30.0], "elements": "Si O O O O Si O Si O O O O O O O O Si O O O O Si Si O Si Si Si Si O O O O O O O O O Si O O O Si Si O O O Si O Si Si Si Si O O Si O O O O O O O Si Si O O Si Si O Si O O Hf O O O Hf O O Hf O Hf Hf Hf O O O Hf Hf Hf O O O O O O O O O O O Hf O Hf Hf O O O Hf Hf O Hf O Hf O O O O O Hf Hf O O O O O Hf O O O O Hf Hf O Hf O O O O O O O Hf Hf O Ba O Ba Ba O O O O Ba Yb Ba Yb O O O Ba", "tags": "11111001100110100000000001110111011111111100100110011011011010110000000121211111112121121212121212212222112111111121222221222111221221112222122211111111111111111", "positions_angstrom": [[1.727, 9.397, 11.544], [10.379, 4.128, 11.305], [9.908, 9.134, 16.264], [2.553, 8.133, 11.154], [4.187, 0.127, 10.634], [8.188, 0.898, 7.045], [1.486, 5.811, 5.396], [4.261, 0.077, 12.245], [1.211, 5.925, 12.683], [5.612, 6.841, 7.393], [10.018, 4.666, 8.655], [8.167, 3.337, 10.147], [1.724, 4.387, 14.678], [2.063, 1.444, 8.016], [9.64, 6.825, 11.442], [3.98, 1.221, 6.067], [5.26, 0.381, 6.638], [0.76, 6.857, 7.711], [5.217, 0.581, 8.239], [10.128, 4.132, 6.149], [8.543, 2.496, 7.372], [6.962, 6.324, 8.191], [1.515, 7.2, 6.305], [6.756, 0.891, 6.233], [4.861, 9.972, 9.347], [0.338, 5.702, 11.363], [9.647, 2.82, 10.614], [7.025, 9.797, 13.445], [9.312, 0.175, 6.071], [5.662, 3.259, 10.88], [7.143, 5.088, 11.993], [3.204, 3.735, 11.872], [3.102, 7.544, 6.519], [0.26, 9.115, 12.263], [4.497, 1.589, 12.768], [2.697, 10.243, 12.673], [6.267, 9.378, 9.955], [8.606, 1.807, 13.323], [1.452, 10.456, 10.309], [10.435, 1.876, 9.518], [6.533, 5.434, 9.507], [6.864, 4.48, 13.521], [1.259, 4.335, 6.11], [4.125, 8.691, 8.654], [1.32, 5.827, 10.057], [7.865, 5.227, 7.326], [2.407, 1.551, 6.386], [8.112, 8.629, 12.891], [1.353, 5.929, 14.357], [0.943, 5.465, 8.532], [9.067, 4.085, 7.404], [7.743, 9.164, 9.333], [7.079, 9.779, 15.047], [0.387, 9.993, 7.935], [9.358, 8.408, 11.808], [7.458, 0.742, 12.866], [1.448, 0.438, 5.69], [8.877, 9.165, 10.47], [5.308, 3.926, 13.411], [7.754, 7.709, 8.624], [9.552, 1.906, 11.968], [8.077, 10.421, 8.39], [6.907, 4.277, 10.601], [4.624, 3.122, 12.149], [0.643, 8.482, 5.753], [5.111, 9.277, 6.314], [0.287, 9.986, 6.312], [4.492, 8.036, 7.197], [2.027, 2.975, 5.652], [0.948, 0.635, 8.936], [1.867, 4.512, 7.613], [7.904, 3.234, 13.631], [8.541, 9.632, 23.065], [6.06, 2.443, 20.059], [4.66, 9.625, 24.552], [5.492, 2.658, 16.745], [10.049, 0.736, 20.377], [3.779, 0.792, 18.88], [9.015, 4.925, 18.741], [2.24, 6.135, 19.223], [3.583, 6.07, 20.944], [4.893, 7.854, 20.454], [0.706, 0.87, 24.162], [2.261, 9.644, 19.183], [7.426, 0.883, 22.782], [8.729, 6.156, 20.978], [6.345, 4.597, 18.699], [5.958, 0.878, 24.176], [7.486, 6.17, 19.338], [3.298, 6.116, 23.071], [6.274, 7.806, 18.813], [1.851, 9.618, 24.59], [6.062, 6.108, 20.777], [4.66, 6.119, 24.553], [3.482, 7.828, 19.07], [1.853, 6.115, 24.59], [0.768, 9.566, 20.693], [7.106, 6.131, 24.604], [1.855, 2.616, 24.589], [0.747, 6.169, 20.616], [4.71, 4.375, 22.588], [0.708, 7.868, 24.167], [4.706, 0.873, 22.59], [0.707, 4.368, 24.166], [2.559, 2.592, 18.869], [3.604, 2.636, 20.913], [4.663, 2.627, 24.545], [0.008, 6.405, 15.122], [6.854, 2.603, 18.053], [10.164, 7.894, 20.396], [1.896, 5.985, 17.304], [4.872, 0.883, 20.536], [6.046, 9.718, 20.535], [10.005, 4.468, 20.404], [9.953, 0.882, 22.579], [1.231, 1.122, 19.354], [9.958, 7.876, 22.583], [4.71, 7.867, 22.593], [9.91, 9.631, 24.536], [5.957, 4.378, 24.178], [8.544, 6.131, 23.071], [0.986, 7.958, 18.79], [7.428, 7.879, 22.786], [7.106, 2.629, 24.598], [7.103, 9.629, 24.595], [8.509, 2.453, 17.052], [4.978, 4.363, 20.399], [2.557, 6.972, 14.662], [2.18, 0.868, 22.774], [9.912, 6.126, 24.544], [1.093, 3.952, 19.319], [8.542, 2.632, 23.067], [3.296, 9.619, 23.073], [3.54, 9.628, 20.935], [7.526, 9.502, 19.179], [3.65, 4.465, 18.906], [9.955, 4.38, 22.582], [2.184, 7.866, 22.781], [7.428, 4.385, 22.787], [2.18, 4.367, 22.776], [9.158, 0.207, 18.687], [9.914, 2.628, 24.539], [5.959, 7.875, 24.18], [3.296, 2.619, 23.068], [2.387, 9.613, 17.181], [8.223, 7.372, 15.693], [9.196, 2.604, 20.816], [0.055, 3.986, 16.732], [4.445, 0.407, 16.348], [8.706, 9.594, 20.935], [9.543, 1.365, 14.533], [6.742, 0.372, 17.878], [2.45, 2.626, 16.965], [4.05, 4.718, 16.213], [1.189, 7.991, 16.54], [1.506, 2.353, 13.269], [8.756, 0.39, 16.401], [5.424, 9.6, 12.897], [6.842, 5.559, 14.652], [8.75, 7.822, 18.89], [3.86, 6.483, 12.279]]}, "structure_after_r2SCAN": {"cell_angstrom": [10.5, 10.5, 30.0], "elements": "Si O O O O Si O Si O O O O O O O O Si O O O O Si Si O Si Si Si Si O O O O O O O O O Si O O O Si Si O O O Si O Si Si Si Si O O Si O O O O O O O Si Si O O Si Si O Si O O Hf O O O Hf O O Hf O Hf Hf Hf O O O Hf Hf Hf O O O O O O O O O O O Hf O Hf Hf O O O Hf Hf O Hf O Hf O O O O O Hf Hf O O O O O Hf O O O O Hf Hf O Hf O O O O O O O Hf Hf O Ba O Ba Ba O O O O Ba Yb Ba Yb O O O Ba", "tags": "11111001100110100000000001110111011111111100100110011011011010110000000121211111112121121212121212212222112111111121222221222111221221112222122211111111111111111", "positions_angstrom": [[1.747, 9.324, 11.498], [10.345, 4.055, 11.268], [10.066, 8.841, 16.151], [2.575, 8.073, 11.072], [4.194, 0.105, 10.637], [8.188, 0.898, 7.045], [1.486, 5.811, 5.396], [4.281, -0.006, 12.249], [1.19, 5.784, 12.685], [5.612, 6.841, 7.393], [10.018, 4.666, 8.655], [8.152, 3.292, 10.058], [1.877, 4.147, 14.574], [2.063, 1.444, 8.016], [9.666, 6.752, 11.376], [3.98, 1.221, 6.067], [5.26, 0.381, 6.638], [0.76, 6.857, 7.711], [5.217, 0.581, 8.239], [10.128, 4.132, 6.149], [8.543, 2.496, 7.372], [6.962, 6.324, 8.191], [1.515, 7.2, 6.305], [6.756, 0.891, 6.233], [4.861, 9.972, 9.347], [0.342, 5.61, 11.351], [9.609, 2.762, 10.578], [7.056, 9.636, 13.408], [9.312, 0.175, 6.071], [5.661, 3.191, 10.826], [7.188, 4.985, 11.961], [3.183, 3.604, 11.784], [3.102, 7.544, 6.519], [0.281, 9.034, 12.205], [4.521, 1.51, 12.758], [2.716, 10.141, 12.645], [6.276, 9.378, 9.94], [8.596, 1.664, 13.274], [1.462, 10.45, 10.305], [10.419, 1.855, 9.467], [6.534, 5.412, 9.49], [6.88, 4.362, 13.475], [1.259, 4.335, 6.11], [4.125, 8.691, 8.654], [1.348, 5.753, 10.059], [7.865, 5.227, 7.326], [2.407, 1.551, 6.386], [8.108, 8.487, 12.788], [1.41, 5.677, 14.349], [0.943, 5.465, 8.532], [9.067, 4.085, 7.404], [7.756, 9.163, 9.334], [7.174, 9.554, 14.998], [0.387, 9.993, 7.935], [9.383, 8.327, 11.75], [7.452, 0.593, 12.826], [1.448, 0.438, 5.69], [8.918, 9.133, 10.43], [5.304, 3.864, 13.329], [7.754, 7.709, 8.624], [9.496, 1.81, 11.89], [8.077, 10.421, 8.39], [6.898, 4.22, 10.557], [4.613, 3.029, 12.093], [0.643, 8.482, 5.753], [5.111, 9.277, 6.314], [0.287, 9.986, 6.312], [4.492, 8.036, 7.197], [2.027, 2.975, 5.652], [0.948, 0.635, 8.936], [1.867, 4.512, 7.613], [7.875, 3.082, 13.588], [8.834, 9.229, 22.952], [6.292, 2.042, 19.945], [4.954, 9.222, 24.438], [5.701, 2.292, 16.647], [10.313, 0.349, 20.288], [4.018, 0.402, 18.788], [9.272, 4.551, 18.667], [2.503, 5.755, 19.138], [3.851, 5.669, 20.83], [5.162, 7.47, 20.352], [1.0, 0.467, 24.049], [2.509, 9.271, 19.125], [7.719, 0.48, 22.668], [8.997, 5.764, 20.88], [6.596, 4.211, 18.622], [6.251, 0.475, 24.062], [7.745, 5.78, 19.265], [3.592, 5.713, 22.958], [6.54, 7.418, 18.724], [2.145, 9.215, 24.476], [6.317, 5.721, 20.674], [4.954, 5.716, 24.439], [3.74, 7.443, 18.99], [2.146, 5.712, 24.476], [1.024, 9.178, 20.599], [7.399, 5.728, 24.49], [2.149, 2.214, 24.475], [1.005, 5.778, 20.502], [5.004, 3.972, 22.474], [1.002, 7.466, 24.053], [5.0, 0.47, 22.477], [1.001, 3.965, 24.052], [2.809, 2.202, 18.789], [3.866, 2.24, 20.801], [4.957, 2.224, 24.431], [0.078, 6.051, 15.18], [7.046, 2.252, 17.969], [10.424, 7.503, 20.308], [2.133, 5.624, 17.222], [5.118, 0.489, 20.44], [6.303, 9.341, 20.402], [10.271, 4.08, 20.318], [10.247, 0.479, 22.465], [1.497, 0.74, 19.295], [10.251, 7.474, 22.469], [5.004, 7.465, 22.48], [10.204, 9.229, 24.423], [6.251, 3.975, 24.064], [8.837, 5.728, 22.957], [1.24, 7.58, 18.723], [7.722, 7.477, 22.672], [7.4, 2.226, 24.484], [7.397, 9.226, 24.481], [8.713, 2.13, 17.003], [5.225, 3.984, 20.302], [2.575, 6.778, 14.609], [2.473, 0.465, 22.661], [10.205, 5.723, 24.43], [1.343, 3.548, 19.238], [8.835, 2.229, 22.953], [3.59, 9.216, 22.959], [3.813, 9.237, 20.833], [7.797, 9.122, 19.094], [3.891, 4.067, 18.814], [10.249, 3.977, 22.468], [2.478, 7.464, 22.668], [7.722, 3.982, 22.673], [2.474, 3.964, 22.662], [9.407, -0.154, 18.604], [10.207, 2.225, 24.425], [6.253, 7.472, 24.066], [3.59, 2.217, 22.954], [2.597, 9.238, 17.124], [8.322, 7.12, 15.766], [9.476, 2.213, 20.718], [0.278, 3.638, 16.717], [4.658, 0.025, 16.291], [8.976, 9.196, 20.827], [9.574, 1.182, 14.432], [7.016, -0.008, 17.772], [2.662, 2.25, 16.882], [4.209, 4.337, 16.13], [1.351, 7.665, 16.52], [1.496, 2.151, 13.185], [8.921, 0.098, 16.349], [5.432, 9.499, 12.888], [6.871, 5.416, 14.631], [9.005, 7.434, 18.798], [3.791, 6.337, 12.269]]}, "run_times": ["melt and quench of 2 cells with the learned potential PET-MAD, 64 runs (161 atoms): 2,278 to 5,481 s each on 4 vCPUs (AMD EPYC, Intel Xeon).", "r²SCAN relaxation in VASP, 127 runs (161 atoms): 1,347 to 9,140 s each on 16 vCPUs (AMD EPYC, Intel Xeon).", "HSE06 single point in VASP, 4 runs (161 atoms): 1,898 to 2,344 s each on 16 vCPUs (AMD EPYC)."]}